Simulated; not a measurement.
{"formula": "RbCu2ICl2", "space_group": "P2_1/m", "property": "orbital make-up of the electronic states", "method": {"name": "r²SCAN+rVV10, with Löwdin's projections of the states", "program": "our DFT code", "known_error": "In our tests on 61 crystals, our DFT code and VASP agreed within 0.05 eV on a centre and 1 point on a share nine times in ten, but another choice of orbitals often changes a share by 10 to 60% of itself, and typically moves a centre by 0.1 eV, or by 0.3 for an early metal's d and 0.7 for a metal's p."}, "notes": ["Our DFT code projects the states on free atoms' orbitals, made orthogonal by Löwdin's method, and our own script averages over energy, so counts and shares are approximate.", "A shell's centre is the mean energy of the middle 80% of its filled states, over all its element's atoms, and its marks are the means around their 10% and 90% points. Its count includes its share of the bonds, so a formally empty shell has one too.", "Energies are from the valence-band top, and states are counted down to −12 eV, or −17 for Rb 4p, I 5p and Cl 3p. A shell may have gaps between its marks, so its centre is a mean and needn't be a level. Weight in a distant band can pull a mark far out, and the centre too.", "The shares of the highest filled and the lowest empty state are means over any states that are degenerate with them. Those within 0.3 eV can differ, since a flatter band nearby can outweigh that state.", "These states are calculated without spin–orbit coupling, which would split I 5p and Rb 4p.", "The remaining notes are on the crystal's structure and ground state.", "r²SCAN+rVV10 puts Cu's and Ag's filled d levels too high, so such a compound's gap is typically 1 to 2 eV too narrow, and can close."], "caution": "Some of these results are doubtful; see the notes after them.", "structure": {"cell": {"a": 7.373, "b": 5.271, "c": 8.494, "beta": 110.8}, "sites": [["Rb", "2e", 0.1718, 0.25, 0.3654], ["Cu", "4f", 0.3897, 0.5015, 0.8473], ["I", "2e", 0.721, 0.25, 0.9269], ["Cl", "2e", 0.1103, 0.25, 0.7241], ["Cl", "2e", 0.6213, 0.25, 0.3865]], "relaxed_in": "r²SCAN+rVV10", "starting_structure": "a calculated one, made by putting other elements into a structure from the Materials Project or the Crystallography Open Database and relaxing it with the learned potential PET-OMat"}, "values": {"filled_shells": {"Rb 4p": {"electrons_per_atom": 6.0, "centre_eV": -10.45, "lower_mark_eV": -10.5, "upper_mark_eV": -10.4}, "Cu 3d": {"electrons_per_atom": 9.8, "centre_eV": -1.19, "lower_mark_eV": -3.2, "upper_mark_eV": -0.2}, "I 5p": {"electrons_per_atom": 5.4, "centre_eV": -3.27, "lower_mark_eV": -5.1, "upper_mark_eV": -0.3}, "Cl 3p": {"electrons_per_atom": 5.7, "centre_eV": -3.43, "lower_mark_eV": -4.8, "upper_mark_eV": -1.0}}, "shares_within_0.3_eV_of_the_valence_band_top_percent": {"Cu 3d": 71, "I 5p": 14, "Cl 3p": 13, "the rest": 2}, "shares_within_0.3_eV_of_the_conduction_band_bottom_percent": {"I 5p": 16, "Cl 3p": 4, "Cu 3d": 4, "the rest": 76}, "shares_of_the_highest_filled_state_percent": {"Cu 3d": 58, "I 5p": 32, "Cl 3p": 8, "the rest": 2}, "shares_of_the_lowest_empty_state_percent": {"I 5p": 14, "Cu 3d": 4, "Cl 3p": 2, "the rest": 79}}, "ground_state": {"method": "r²SCAN+rVV10", "program": "our DFT code", "energy_above_hull_meV_per_atom": 0, "magnetic_order": "none"}, "notes_on_the_results": {"notes": ["The highest energy at which Rb 4p holds most of the states is −10.35 eV, and the next band begins 4.50 eV above that.", "The rest of the states lies in shells that aren't named, such as most elements' outer s, or in no orbital, as between the atoms. At the conduction-band bottom it is so large that the named shells are a poor description. Most metals' empty p shells aren't projected on, so their neighbours' counts and shares take in part of that weight."]}, "run_times": {"this_property": ["Our DFT code, r²SCAN+rVV10 single point with density of states (12 atoms, 80 k-points, 616-point k-mesh for the density of states): 65 s on 16 vCPUs (Intel Xeon)."]}}